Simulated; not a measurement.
{"formula": "SrSn2Se4", "space_group": "I222", "property": "band gap", "method": {"name": "HSE06, without phonons or spin–orbit coupling, but for the values that name the coupling", "program": "dft", "known_error": "In our tests on 150 semiconductors to which it gave 1 to 4 eV, HSE06 missed the measured gap by 0.3 eV on average, and was up to about 1 eV too narrow in ionic ones."}, "notes": ["HSE06's band edges were sought on its k-mesh, at points where the ground state's bands lie at or near their edges, and where its own levels pointed to a narrower gap. So a place that symmetry doesn't fix is usually taken from those bands, and is only rough.", "The change that spin–orbit coupling makes to the gap is from HSE06 made self-consistent with it.", "Coordinates of k are in the reciprocal axes of the conventional cell."], "structure": {"cell": {"a": 7.185, "b": 7.503, "c": 7.637}, "sites": [["Sr", "2a", 0, 0, 0], ["Sn", "2c", 0, 0, 0.5], ["Sn", "2d", 0, 0.5, 0], ["Se", "8k", 0.2069, 0.1957, 0.6905]], "relaxed_in": "r²SCAN+rVV10", "starting_structure": "a calculated one from the Alexandria database"}, "values": {"band_gap_eV": 1.42, "gap_type": "indirect", "valence_top_at": "near k = (0, 0, 0.5)", "conduction_bottom_at": "zone-boundary point k = (0.5, 0.5, 0)", "least_direct_gap_eV": 1.83, "least_direct_gap_at": "near k = (0.1, 0, 0.64)", "band_gap_with_spin_orbit_eV": 1.39, "least_direct_gap_with_spin_orbit_eV": 1.76}, "ground_state": {"method": "r²SCAN+rVV10", "program": "dft", "energy_above_hull_meV_per_atom": 116, "band_gap_eV": 1.11, "band_gap_with_spin_orbit_eV": 1.09, "magnetic_order": "none"}, "notes_on_the_results": {"notes": ["The remaining notes are on the crystal's structure and ground state.", "The crystal's relaxation began in space group C2 with 7 atoms in the primitive cell, and ended within 0.03 Å of the higher symmetry of space group I222.", "Another structure of this formula, in space group Fdd2, lies 69 meV per atom below the crystal."]}, "run_times": {"this_property": ["HSE06 single point with band energies, 2 runs (7 atoms): 15 s (3×3×3 k-mesh, bands at 3 k-points) and 42 s (100 k-points, bands at 12 k-points) on 16 vCPUs (Intel Xeon).", "HSE06+SOC single point with band energies (7 atoms, 3×3×3 k-mesh, bands at 3 k-points): 3.0 min on 16 vCPUs (Intel Xeon).", "Together these used 64 vCPU-minutes."]}}